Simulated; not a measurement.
{"formula": "C20H14F2O3", "space_group": "P-1", "property": "spin–orbit splittings at the band edges", "method": {"name": "r²SCAN with spin–orbit coupling", "program": "dft", "known_error": "In our tests on 11 semiconductors with no atom heavier than tellurium, r²SCAN's split-off energies were typically 5% under the measured ones (in Carrier and Wei, arXiv:cond-mat/0403409), while its gaps are usually too narrow, and its spin splittings have had only one test against measurement (Sakano et al., arXiv:1205.3005)."}, "notes": ["The bands, and so the gap, were made self-consistent with spin–orbit coupling, with no atom moved.", "The crystal has an inversion, which with time reversal keeps every level twofold, so no band's spins are split.", "Coordinates of k are in the reciprocal axes of the conventional cell.", "The remaining notes are on the crystal's structure and ground state.", "In a crystal of molecules, the gap in r²SCAN+rVV10 was typically 35 to 45% narrower than by G₀W₀ in our tests."], "values": {"r²SCAN_gap_without_the_coupling_eV": 3.15, "r²SCAN_gap_with_the_coupling_eV": 3.15, "valence_top_at": "near k = (0.5, 0.42, −0.5)", "conduction_bottom_at": "near k = (−0.25, 0.5, 0.08)", "valence_spin_splitting_meV": 0, "valence_spin_splitting_coefficient_α_eV_Å": 0, "conduction_spin_splitting_meV": 0, "conduction_spin_splitting_coefficient_α_eV_Å": 0}, "structure": {"cell": {"a": 6.402, "b": 9.238, "c": 13.203, "alpha": 101.7, "beta": 99.96, "gamma": 93.06}, "sites": [["C", "2i", 0.013, 0.3095, -0.0039], ["C", "2i", 0.0177, 0.6186, 0.8224], ["C", "2i", 0.0898, 0.2167, 0.6339], ["C", "2i", 0.0931, 0.3497, 0.7053], ["C", "2i", 0.0835, 0.0173, 0.21], ["C", "2i", 0.1106, 0.6808, 0.9262], ["C", "2i", 0.1172, 0.924, 0.2805], ["C", "2i", 0.1544, 0.2128, 0.5381], ["C", "2i", 0.1518, 0.4824, 0.679], ["C", "2i", 0.1975, 0.4324, 0.2061], ["C", "2i", 0.2171, 0.3452, 0.5148], ["C", "2i", 0.2251, 0.3632, 0.0251], ["C", "2i", 0.2195, 0.4833, 0.5833], ["C", "2i", 0.2343, 0.0358, 0.1482], ["C", "2i", 0.291, 0.6162, 0.5472], ["C", "2i", 0.2992, 0.848, 0.2909], ["C", "2i", 0.3205, 0.4242, 0.1285], ["C", "2i", 0.3493, 0.7636, 0.6227], ["C", "2i", 0.4134, 0.9589, 0.1588], ["C", "2i", 0.4476, 0.8645, 0.2278], ["H", "2i", 0.061, 0.9268, 0.7973], ["H", "2i", 0.0559, 0.7381, 0.0855], ["H", "2i", 0.044, 0.3511, 0.7796], ["H", "2i", 0.1506, 0.1075, 0.4837], ["H", "2i", 0.2119, 0.1071, 0.0923], ["H", "2i", 0.2068, 0.8101, 0.6455], ["H", "2i", 0.2658, 0.4803, 0.288], ["H", "2i", 0.278, 0.7209, 0.9463], ["H", "2i", 0.2652, 0.3461, 0.4403], ["H", "2i", 0.3242, 0.7764, 0.3469], ["H", "2i", 0.4271, 0.8394, 0.5844], ["H", "2i", 0.4528, 0.7528, 0.6952], ["H", "2i", 0.4874, 0.4649, 0.1476], ["H", "2i", 0.4109, 0.1944, 0.7676], ["O", "2i", 0.0322, 0.0833, 0.6559], ["O", "2i", 0.1445, 0.615, 0.7467], ["O", "2i", 0.3096, 0.604, 0.455], ["F", "2i", 0.3449, 0.3557, 0.9495], ["F", "2i", 0.4374, 0.0229, 0.8996]], "relaxed_in": "r²SCAN+rVV10", "starting_structure": "a measured one from the Crystallography Open Database"}, "ground_state": {"method": "r²SCAN+rVV10", "program": "dft", "energy_above_hull_meV_per_atom": 263, "magnetic_order": "none"}, "notes_on_the_results": {"notes": ["Without the coupling, neither edge is a threefold level that lies clear of the other bands, so no split-off energy is given.", "The remaining notes are on the crystal's structure and ground state.", "Its volume ends 10% smaller than in the measured structure from which it began. The calculation leaves out thermal and zero-point expansion."]}, "run_times": {"this_property": ["r²SCAN single point, 2 runs (78 atoms): 9 s (16 k-points) and 20 s (60 k-points) on 16 vCPUs (AMD EPYC).", "r²SCAN single point with band energies, 2 runs (78 atoms, 16 k-points): 20 s (bands at 38 k-points) and 31 s (bands at 90 k-points) on 16 vCPUs (AMD EPYC).", "r²SCAN+SOC single point with band energies (78 atoms, 16 k-points, with a search for the band edges over many further k-points): 23 s on 16 vCPUs (AMD EPYC).", "Together these used 27 vCPU-minutes."]}}